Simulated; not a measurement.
{"material": "amorphous SiO₂/largely crystalline HfO₂ with an oxide layer of Li", "family": "dipole layers between amorphous silica and largely crystalline hafnia", "design": {"dopant": "Li", "codopant": null, "share": 50}, "added_cations_1e14_per_cm2": {"Li": 7.26}, "method": "Learned potentials made this structure. NEP89 quenched the two films, and PET-MAD relaxed them, and then, with every mass set to 25 u, melted the middle of the stack at 5000 K, held it at 3200 K for 4.5 ps, cooled it to 1400 K in 9 ps and then to 100 K, and relaxed it. r²SCAN at 500 eV (PAW, Γ point, dipole correction) then relaxed it for up to 12 steps, towards 0.12 eV/Å. Atoms tagged 0 stayed where the potentials put them, and those tagged 2 moved as one body. The undoped stacks' and crystalline oxides' values were calculated beforehand in the DFT code, with the same PAW files. A threshold shift is the vacuum step of a blank, which is the same stack with a layer of HfO₂, less this stack's.", "check_against_measurements": "This method missed its check: for six elements, differences between mean shifts were 0.32 V off, where 0.25 was allowed and predicting no change gives 0.44. That supports a large change's direction, and not its size. The other quantities are unchecked. No measured shift was compared for Li.", "limits": "There is no silicon channel, gate metal or fixed charge, and the layer was put at the interface by hand. The potentials have no explicit long-range electrostatics. PET-MAD's energies favour large dipoles more than r²SCAN's do, so it probably exaggerates differences between layers. The slab's free faces can set its gap. The melt's height is fixed by an assumed volume for each oxide, which the added thickness mostly repeats.", "note": "This is one small glass. Its step scatters from glass to glass by 0.6 to 1.2 V, depending on the layer, so only the mean of many is a prediction. A state's shares are as the DFT code divides it among the atoms, and another division would give other shares.", "zero_of_the_shifts": "The blank only adds HfO₂ to HfO₂, which should shift nothing, yet its vacuum step lies 0.26 ± 0.05 V from that of the stack with no layer, for an unknown cause. So the zero of these shifts is unsure by about that much, and those from the blank were mostly more negative than the measured ones.", "threshold_shift_of_all_cells_V": {"mean": -0.852, "standard_error": 0.079, "cells": 126, "mean_from_the_stack_with_no_layer": -0.586}, "r2SCAN": {"vacuum_step_hafnia_less_silica_eV": -1.283, "slab_gap_eV": 4.041, "highest_filled_state_shares": {"O": 0.95, "Si": 0.01, "Hf": 0.04, "Li": 0.0}, "lowest_empty_state_shares": {"O": 0.39, "Si": 0.0, "Hf": 0.61, "Li": 0.0}, "threshold_shift_V": -0.302, "largest_force_left_eV_per_angstrom": 0.093, "dopants": {"Li": {"effective_coordination_number": 2.96, "oxygen_bond_angstrom": 1.953, "share_of_its_oxygens_on_Si": 0.78, "share_of_its_oxygens_on_Hf": 0.56}}, "Si_O_Si_bridges": 41, "oxygens_on_one_Si": 14, "O_O_bonds": 0}, "structure_from_the_learned_potentials": {"cell_angstrom": [10.5, 10.5, 27.0], "elements": "O O Si O O O O Si O O O Si O O O Si O Si Si O O O O O O O Si O Si Si O O O Si O O Si O Si O Si O O O O Si O O Si O Si O O O O Si O O Si O O Si Si O O Si Si O Si Si O O O Hf O Hf O Hf Hf Hf Hf Hf O O O O O Hf O O O O O O O Hf O Hf O Hf O Hf O O Hf O Hf O Hf O O O Hf O O O O Hf O O O O O Hf O Hf Hf O O O Hf O Hf O O O O Hf O Hf O O O O O Li Li Li Li O Li Li O O Li Li", "tags": "011101100111100111110100110110010101000001100110000011000111101100001101111222121222221211121211222122211122121111222122121211211211111122222121111111111111", "positions_angstrom": [[8.967, 6.445, 8.114], [7.267, 0.035, 12.979], [9.245, 2.893, 13.634], [4.826, 6.767, 9.734], [9.405, 0.626, 8.0], [6.64, 7.692, 14.356], [9.357, 5.158, 10.315], [9.169, 3.607, 6.245], [5.308, 5.463, 5.287], [7.979, 6.355, 12.469], [5.56, 4.689, 16.383], [6.583, 6.452, 13.393], [3.822, 8.261, 11.774], [7.286, 8.563, 7.878], [1.901, 3.538, 7.527], [0.532, 8.382, 13.078], [8.526, 10.265, 10.576], [2.075, 4.311, 8.937], [9.71, 10.327, 9.422], [3.213, 9.607, 9.797], [4.008, 9.13, 7.367], [3.703, 4.604, 8.982], [6.119, 5.39, 7.719], [0.86, 5.498, 8.788], [3.85, 0.345, 11.922], [7.081, 1.881, 10.939], [3.455, 10.267, 8.362], [6.904, 4.636, 10.647], [3.309, 9.465, 12.708], [6.698, 5.622, 6.167], [3.082, 10.198, 5.205], [0.501, 0.422, 10.085], [2.336, 0.606, 7.539], [7.237, 0.317, 11.379], [7.866, 4.524, 5.82], [9.814, 1.468, 13.056], [9.377, 0.523, 6.374], [7.292, 7.122, 5.812], [1.704, 3.716, 5.925], [3.676, 7.601, 5.072], [1.979, 0.696, 5.944], [1.688, 9.543, 12.753], [5.398, 6.385, 12.281], [3.804, 6.419, 7.251], [4.608, 0.813, 8.885], [5.217, 3.848, 13.851], [5.485, 3.301, 12.336], [8.884, 2.026, 5.921], [8.414, 7.812, 8.789], [9.402, 3.874, 7.831], [4.685, 5.792, 8.442], [0.396, 0.261, 5.796], [1.802, 3.332, 10.142], [2.936, 5.78, 11.38], [2.661, 4.949, 5.362], [9.754, 5.168, 8.735], [0.123, 4.007, 5.563], [10.488, 3.635, 14.363], [6.972, 3.328, 11.625], [6.416, 4.958, 14.071], [7.776, 7.282, 10.195], [7.172, 8.71, 6.244], [7.994, 5.822, 10.93], [9.972, 1.228, 15.863], [8.358, 9.813, 5.875], [4.127, 9.036, 5.75], [3.829, 6.07, 5.668], [2.122, 2.226, 5.368], [4.183, 6.762, 11.277], [4.477, 0.007, 10.432], [5.762, 9.239, 5.578], [9.712, 8.745, 8.986], [7.227, 4.317, 18.32], [7.007, 3.167, 16.316], [9.134, 9.401, 16.068], [3.809, 9.425, 20.394], [0.308, 5.544, 21.874], [2.056, 1.588, 21.497], [8.857, 0.242, 14.367], [7.305, 4.181, 20.404], [5.735, 5.938, 17.851], [2.058, 6.84, 21.502], [9.048, 5.591, 19.922], [7.31, 7.988, 21.928], [9.045, 0.34, 19.911], [0.307, 7.986, 21.924], [5.608, 9.935, 16.082], [0.307, 4.178, 20.399], [7.386, 9.719, 18.325], [0.341, 9.579, 18.215], [5.445, 2.671, 14.959], [5.56, 8.31, 20.113], [5.076, 2.259, 17.384], [2.056, 5.59, 19.918], [1.879, 4.56, 16.159], [0.501, 8.395, 16.328], [7.305, 2.736, 21.926], [7.307, 9.427, 20.394], [9.054, 3.064, 20.11], [8.946, 5.496, 17.834], [9.056, 8.31, 20.11], [0.306, 9.426, 20.395], [7.302, 0.294, 21.868], [0.329, 4.373, 18.262], [3.818, 8.901, 16.212], [2.353, 7.488, 16.918], [9.053, 1.59, 21.496], [5.555, 3.064, 20.112], [1.878, 0.551, 17.807], [5.558, 5.592, 19.92], [0.189, 1.695, 18.121], [3.918, 9.243, 14.178], [0.307, 3.048, 16.456], [2.312, 2.126, 16.633], [3.809, 0.291, 21.867], [2.059, 3.061, 20.107], [0.307, 2.734, 21.919], [9.149, 0.301, 17.677], [5.554, 0.341, 19.908], [3.808, 7.985, 21.924], [7.549, 1.518, 17.293], [2.057, 8.311, 20.11], [7.518, 6.777, 17.424], [5.559, 6.84, 21.507], [4.928, 7.482, 17.024], [3.833, 3.501, 16.309], [5.555, 1.586, 21.497], [0.181, 7.444, 11.864], [3.69, 4.722, 18.139], [0.299, 0.293, 21.867], [5.788, 0.426, 17.769], [8.931, 4.041, 16.456], [1.877, 5.748, 17.762], [10.473, 6.752, 17.36], [1.937, 9.884, 16.166], [9.709, 9.315, 13.3], [7.304, 5.544, 21.884], [9.056, 6.841, 21.506], [3.804, 2.733, 21.926], [3.807, 4.177, 20.401], [2.054, 0.338, 19.914], [3.69, 4.219, 14.241], [3.807, 5.543, 21.876], [0.866, 7.688, 14.505], [5.973, 10.008, 10.732], [1.175, 6.313, 10.899], [0.55, 0.548, 11.924], [6.926, 8.174, 16.234], [3.295, 3.963, 11.161], [8.039, 2.335, 14.635], [5.896, 9.435, 14.091], [1.32, 1.779, 9.244], [3.794, 10.022, 18.094], [8.352, 3.61, 12.461], [1.75, 4.74, 14.21], [8.86, 8.171, 11.907]]}, "structure_after_r2SCAN": {"cell_angstrom": [10.5, 10.5, 27.0], "elements": "O O Si O O O O Si O O O Si O O O Si O Si Si O O O O O O O Si O Si Si O O O Si O O Si O Si O Si O O O O Si O O Si O Si O O O O Si O O Si O O Si Si O O Si Si O Si Si O O O Hf O Hf O Hf Hf Hf Hf Hf O O O O O Hf O O O O O O O Hf O Hf O Hf O Hf O O Hf O Hf O Hf O O O Hf O O O O Hf O O O O O Hf O Hf Hf O O O Hf O Hf O O O O Hf O Hf O O O O O Li Li Li Li O Li Li O O Li Li", "tags": "011101100111100111110100110110010101000001100110000011000111101100001101111222121222221211121211222122211122121111222122121211211211111122222121111111111111", "positions_angstrom": [[8.967, 6.445, 8.114], [7.231, 0.109, 12.948], [9.213, 2.954, 13.578], [4.807, 6.796, 9.714], [9.405, 0.626, 8.0], [6.641, 7.761, 14.309], [9.358, 5.164, 10.314], [9.169, 3.607, 6.245], [5.308, 5.463, 5.287], [7.987, 6.368, 12.457], [5.512, 4.787, 16.316], [6.586, 6.508, 13.358], [3.763, 8.28, 11.755], [7.286, 8.563, 7.878], [1.901, 3.538, 7.527], [0.498, 8.442, 13.041], [8.485, 10.307, 10.546], [2.078, 4.314, 8.937], [9.7, 10.339, 9.422], [3.194, 9.617, 9.793], [4.008, 9.13, 7.367], [3.709, 4.598, 8.979], [6.119, 5.39, 7.719], [0.86, 5.498, 8.788], [3.825, 0.377, 11.9], [6.992, 1.91, 10.887], [3.455, 10.267, 8.362], [6.884, 4.672, 10.589], [3.272, 9.498, 12.675], [6.698, 5.622, 6.167], [3.082, 10.198, 5.205], [0.485, 0.435, 10.086], [2.336, 0.606, 7.539], [7.194, 0.355, 11.344], [7.866, 4.524, 5.82], [9.798, 1.534, 13.017], [9.377, 0.523, 6.374], [7.292, 7.122, 5.812], [1.704, 3.716, 5.925], [3.676, 7.601, 5.072], [1.979, 0.696, 5.944], [1.656, 9.6, 12.724], [5.41, 6.456, 12.242], [3.804, 6.419, 7.251], [4.608, 0.813, 8.885], [5.177, 3.93, 13.799], [5.434, 3.382, 12.283], [8.884, 2.026, 5.921], [8.414, 7.812, 8.789], [9.402, 3.874, 7.831], [4.685, 5.792, 8.442], [0.396, 0.261, 5.796], [1.798, 3.337, 10.144], [2.933, 5.802, 11.37], [2.661, 4.949, 5.362], [9.754, 5.168, 8.735], [0.123, 4.007, 5.563], [10.449, 3.717, 14.296], [6.921, 3.364, 11.568], [6.4, 5.013, 14.027], [7.778, 7.293, 10.193], [7.172, 8.71, 6.244], [7.991, 5.83, 10.92], [9.929, 1.32, 15.812], [8.358, 9.813, 5.875], [4.127, 9.036, 5.75], [3.829, 6.07, 5.668], [2.122, 2.226, 5.368], [4.171, 6.792, 11.256], [4.46, 0.017, 10.422], [5.762, 9.239, 5.578], [9.702, 8.752, 8.999], [7.183, 4.414, 18.255], [6.969, 3.265, 16.245], [9.086, 9.492, 16.012], [3.753, 9.546, 20.33], [0.252, 5.665, 21.81], [2.0, 1.709, 21.433], [8.826, 0.307, 14.314], [7.249, 4.302, 20.34], [5.684, 6.029, 17.782], [2.002, 6.962, 21.438], [8.991, 5.712, 19.858], [7.253, 8.11, 21.864], [8.989, 0.461, 19.846], [0.251, 8.108, 21.86], [5.561, 10.026, 16.031], [0.251, 4.299, 20.335], [7.335, 9.828, 18.264], [0.286, 9.688, 18.154], [5.396, 2.749, 14.899], [5.504, 8.432, 20.049], [5.023, 2.359, 17.316], [2.0, 5.711, 19.854], [1.824, 4.677, 16.086], [0.447, 8.495, 16.285], [7.249, 2.857, 21.862], [7.251, 9.548, 20.33], [8.998, 3.186, 20.046], [8.896, 5.598, 17.767], [9.0, 8.432, 20.046], [0.25, 9.547, 20.331], [7.246, 0.415, 21.804], [0.278, 4.474, 18.199], [3.767, 8.995, 16.173], [2.294, 7.603, 16.893], [8.997, 1.711, 21.432], [5.499, 3.185, 20.048], [1.82, 0.654, 17.739], [5.502, 5.714, 19.856], [0.133, 1.806, 18.063], [3.884, 9.285, 14.142], [0.264, 3.147, 16.393], [2.257, 2.232, 16.58], [3.752, 0.412, 21.803], [2.003, 3.182, 20.043], [0.251, 2.855, 21.855], [9.089, 0.409, 17.619], [5.498, 0.462, 19.844], [3.752, 8.106, 21.86], [7.492, 1.616, 17.223], [2.001, 8.432, 20.046], [7.467, 6.872, 17.376], [5.503, 6.961, 21.442], [4.867, 7.561, 16.956], [3.783, 3.597, 16.254], [5.499, 1.708, 21.433], [0.169, 7.485, 11.837], [3.634, 4.816, 18.077], [0.243, 0.414, 21.803], [5.736, 0.533, 17.707], [8.888, 4.152, 16.384], [1.821, 5.844, 17.695], [10.423, 6.854, 17.311], [1.882, 9.988, 16.104], [9.676, 9.383, 13.241], [7.248, 5.665, 21.82], [9.0, 6.962, 21.442], [3.748, 2.854, 21.862], [3.751, 4.298, 20.337], [1.998, 0.459, 19.85], [3.655, 4.324, 14.184], [3.751, 5.664, 21.812], [0.811, 7.754, 14.477], [5.944, 9.997, 10.736], [1.159, 6.308, 10.91], [0.536, 0.604, 11.916], [6.895, 8.279, 16.197], [3.253, 3.969, 11.212], [8.006, 2.413, 14.578], [5.856, 9.492, 14.055], [1.302, 1.789, 9.231], [3.738, 10.127, 18.037], [8.307, 3.636, 12.392], [1.702, 4.86, 14.148], [8.842, 8.202, 11.857]]}, "run_times": ["melt and quench of 2 cells with the learned potential PET-MAD, 64 runs (156 atoms): 1,979 to 5,468 s each on 4 vCPUs (AMD EPYC, Intel Xeon).", "r²SCAN relaxation, 126 runs (156 atoms): 79 to 797 s each on 16 vCPUs (AMD EPYC, Intel Xeon).", "HSE06 single point, 4 runs (156 atoms): 360 to 636 s each on 16 vCPUs (AMD EPYC, Intel Xeon)."]}